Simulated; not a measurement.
{"formula": "V3RhAu", "space_group": "I4mm", "property": "magnetic ordering temperature, exchange couplings and magnons", "method": {"name": "r²SCAN linear response, with a classical Monte Carlo", "program": "The DFT code and UppASD 6.0.2"}, "notes": ["The spins are turned slightly, with all the electrons free to relax, and the energy is mapped on E = −Σ J e·e over pairs of unit vectors, so a positive J favours parallel spins.", "The model leaves out anisotropy, which can hold a collinear order against a small gain.", "The Curie–Weiss temperature is much rougher than an ordering temperature, and can have the wrong sign where couplings compete.", "A coupling's neighbours are the number of such pairs that an atom of its first site has, on average.", "An element's sites are numbered as they come in the structure.", "The values leave out spin–orbit coupling."], "caution": "Some of these results are doubtful; see the notes after them.", "structure": {"cell": {"a": 3.034, "c": 15.473}, "sites": [["V", "2a", 0, 0, 0], ["V", "2a", 0, 0, 0.1844], ["V", "2a", 0, 0, 0.5859], ["Rh", "2a", 0, 0, 0.7669], ["Au", "2a", 0, 0, 0.3926]], "relaxed_in": "r²SCAN", "starting_structure": "a calculated one from the Open Quantum Materials Database"}, "values": {"neel_temperature_K": null, "mean_field_temperature_K": null, "curie_weiss_temperature_K": -265, "model_keeps_the_order": false, "magnon_bandwidth_meV": null, "mean_spins_by_hirshfeld_partitioning_μB": {"V1": 0.79}, "chief_couplings": [{"pair": "V1–V1", "distance_Å": 3.03, "neighbours": 4, "spins": "opposed", "J_meV": -6.1}, {"pair": "V1–V1", "distance_Å": 4.29, "neighbours": 4, "spins": "parallel", "J_meV": 1.5}, {"pair": "V1–V1", "distance_Å": 6.07, "neighbours": 4, "spins": "parallel", "J_meV": -8.5}, {"pair": "V1–V1", "distance_Å": 6.78, "neighbours": 8, "spins": "opposed", "J_meV": -3.1}, {"pair": "V1–V1", "distance_Å": 9.1, "neighbours": 4, "spins": "opposed", "J_meV": -0.36}, {"pair": "V1–V1", "distance_Å": 9.1, "neighbours": 16, "spins": "half opposed", "J_meV": -0.15}, {"pair": "V1–V1", "distance_Å": 10.94, "neighbours": 8, "spins": "opposed", "J_meV": 1.1}, {"pair": "V1–V1", "distance_Å": 10.94, "neighbours": 16, "spins": "half opposed", "J_meV": 0.1}, {"pair": "V1–V1", "distance_Å": 12.87, "neighbours": 4, "spins": "parallel", "J_meV": 0.5}]}, "ground_state": {"method": "r²SCAN", "program": "dft", "energy_above_hull_meV_per_atom": 96, "magnetic_order": "antiferromagnetic", "kind_of_order_is_decided_in_this_method": false}, "notes_on_the_results": {"notes": ["The state that began with all its spins parallel has lost its moments, and lies 2.0 meV per spin above this order in r²SCAN, which is far less than parallel spins do in the model. So its spins don't follow the model, and none of these values can be relied on.", "In this calculation it is a metal. The moment on V2 (0.24 μB) counts as induced, and not as a spin. Induced moments are by Hirshfeld's partitioning. The spins of V1 are given the atoms' own moments, by Hirshfeld's partitioning, since the DFT code's figure for the moment that turns with each is much smaller, or of the other sign. The magnons depend on that choice, and are rough.", "All of one atom's couplings add up to: V1 +20.5 meV. In such a sum each counts as positive where it favours this order. The model fades them out between 12 and 24 Å, and each sum is of the faded ones, though the chief couplings are given whole. Couplings that aren't listed change these sums markedly. In the model, parallel spins lie 44 meV per spin above this order, with the structure held.", "Cooled in UppASD, the model ends in a spiral or canted state, 9.9 meV per spin below this order. That gain is 49.2% of the cooled state's energy. In that state the V1–V1 pairs at 3.03 Å that are opposed in this order have a mean cosine of +0.17, and the V1–V1 pairs at 6.07 Å that are parallel in this order have a mean cosine of −0.94.", "In a classical Monte Carlo (UppASD) the cooled state orders at 85 K, against 156 K in mean field. Since that state isn't the collinear order that was calculated, neither of its temperatures is given as a value. Couplings from small turns may not hold so far from the calculated order, so they suggest only that turning some spins would lower it. In one direction its order has next to no stiffness, since its layers or chains are hardly coupled or since couplings cancel, and a lone layer or chain of such spins never quite orders. So the Monte Carlo's figure is only an estimate: the temperature at which the order spreads across the finite sample that was simulated, or across one of its layers. Whether and where the real crystal orders would depend on its anisotropy and on quantum fluctuations, which are left out.", "The response is on a k-mesh of 768 points, with a smearing of 0.1 eV.", "A metal's distant couplings converge slowly. In our test on 142 metals of up to 16 atoms, by the force theorem, a k-mesh 1.5 times as fine, with the couplings faded out by 36 Å, changed the mean-field temperature by a median 1%. It changed those stiffnesses and magnon speeds that we would give as values by a median 3%, and one in ten by over 14%, and it reversed the order's stability against small turns in 9 of the metals.", "The remaining notes are on the crystal's structure and ground state.", "The magnetic order is undecided, since the lowest states are too close to rank with confidence. DFT often gives a metal weak moments that the real one lacks, so this one's may not be real."]}, "run_times": {"this_property": ["r²SCAN single point (10 atoms, 100 k-points, spin-polarised, light settings): 16 s on 4 vCPUs (Intel Xeon).", "r²SCAN single point with exchange couplings (10 atoms, 768 k-points, spin-polarised): 21 min on 16 vCPUs (Intel Xeon).", "UppASD, classical Heisenberg Monte Carlo temperature scan with the model's ground state (2 spins and 786 couplings per cell, supercells of some thousands of spins): 14 min on 2 vCPUs (Intel Xeon).", "Together these used 6.1 vCPU-hours."]}}